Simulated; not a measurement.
{"formula": "Cr4MnGa", "space_group": "C2/m", "property": "magnetic ground state among collinear orders", "method": {"name": "r²SCAN", "program": "dft", "known_error": "On metals of V to Ni other than oxides and halides in our tests, it told rightly whether a magnet has a net moment or is an antiferromagnet in 82 of 96, made strong magnets' net moments 14% too large on average, and gave moments to 13 of 22 that have no magnetic order. Its competing phases and elements may have used any of our builds. Put on one zero, their energies agreed within 0.13 meV per atom in nine of ten, but about one magnetic run in fifty ended in another state."}, "notes": ["The moments are spins alone, and a site's is that within a sphere whose radius is about 0.4 of its atom's shortest bond.", "A label such as Cr1 counts that element's sites, in the structure's order.", "r²SCAN puts the magnetic metals Cr, Fe and Co too low in energy beside many of their compounds, so one that has been made can seem unstable, most of all where that element is among its competing phases.", "Plain r²SCAN's moments in the antiferromagnetic metals that we tested were about right where the measured ones are large, but 1 to 2 μB too high where those are about 2 μB or less. Plain r²SCAN also gives moments, small or large, to many metals that have no magnetic order.", "r²SCAN's large moments on Cr made several metals' volumes over 5% too large in our tests."], "caution": "Some of these results are doubtful; see the notes after them.", "structure": {"cell": {"a": 8.983, "b": 4.233, "c": 5.192, "beta": 124.51}, "sites": [["Cr", "4i", 0.3274, 0, 0.1545], ["Cr", "4i", 0.3391, 0, 0.6643], ["Mn", "2a", 0, 0, 0], ["Ga", "2c", 0, 0, 0.5]], "relaxed_in": "r²SCAN", "starting_structure": "a calculated one from the Alexandria database"}, "values": {"magnetic_order": "antiferromagnetic", "kind_of_order_is_decided_in_this_method": true, "net_moment_μB_per_formula_unit": 0.0, "site_moments_μB": {"Cr1": [2.64, -2.64], "Cr2": [2.8, -2.8], "Mn": [3.41, -3.41], "Ga": [0.03, -0.03]}, "list_of_orders": [{"order": "the ground state's order (spins opposed in all of the Cr1–Cr1 pairs at 2.54 Å, all of the Cr1–Mn pairs at 2.57 Å and all of the Cr1–Cr2 pairs at 2.59 Å)", "energy_meV_per_magnetic_atom": -444}, {"order": "spins opposed in all of the Cr1–Cr1 pairs at 2.54 Å, half of the Cr1–Mn pairs at 2.57 Å and half of the Cr1–Cr2 pairs at 2.59 Å", "energy_meV_per_magnetic_atom": -143}, {"order": "spins opposed in none of the Cr1–Cr1 pairs at 2.54 Å, none of the Cr1–Mn pairs at 2.57 Å and all of the Cr1–Cr2 pairs at 2.59 Å", "energy_meV_per_magnetic_atom": -120}, {"order": "parallel spins on Mn with Cr1 opposed (1.0 μB on Cr)", "energy_meV_per_magnetic_atom": 0}, {"order": "Cr opposed to Mn (spins opposed in none of the Cr1–Cr1 pairs at 2.54 Å, all of the Cr1–Mn pairs at 2.57 Å and none of the Cr1–Cr2 pairs at 2.59 Å)", "energy_meV_per_magnetic_atom": 222}]}, "ground_state": {"method": "r²SCAN", "program": "dft", "energy_above_hull_meV_per_atom": 51}, "notes_on_the_results": {"notes": ["By their coarse meshes of k-points, the list's energies can be several meV off.", "Spins are opposed in all of the Cr1–Cr1 pairs at 2.54 Å and in all of the Cr1–Mn pairs at 2.57 Å. The spins form alternating (101) layers, 1.5 Å apart.", "This is the lowest state found from 43 collinear starts. The list's distances and energies, per Cr or Mn atom, are from rougher runs with fewer k-points, on one structure close to the final one. With the two compared states relaxed and with the full k-points, this state lies 262 meV per Cr or Mn atom below parallel spins. The list leaves out further states, from −97 up."]}}